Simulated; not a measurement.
{"formula": "RbGeH", "space_group": "P2_1/m", "property": "orbital make-up of the electronic states", "method": {"name": "r²SCAN+rVV10, with Löwdin's projections of the states", "program": "our DFT code", "known_error": "In our tests on 61 crystals, our DFT code and VASP agreed within 0.05 eV on a centre and 1 point on a share nine times in ten, but another choice of orbitals often changes a share by 10 to 60% of itself, and typically moves a centre by 0.1 eV, or by 0.3 for an early metal's d and 0.7 for a metal's p."}, "notes": ["Our DFT code projects the states on free atoms' orbitals, made orthogonal by Löwdin's method, and our own script averages over energy, so counts and shares are approximate.", "A shell's centre is the mean energy of the middle 80% of its filled states, over all its element's atoms, and its marks are the means around their 10% and 90% points. Its count includes its share of the bonds, so a formally empty shell has one too.", "Energies are from the valence-band top, and states are counted down to −12 eV, or −17 for Rb 4p, Ge 4s and Ge 4p. A shell may have gaps between its marks, so its centre is a mean and needn't be a level. Weight in a distant band can pull a mark far out, and the centre too.", "The shares of the highest filled and the lowest empty state are means over any states that are degenerate with them. Those within 0.3 eV can differ, since a flatter band nearby can outweigh that state.", "The rest of the states lies in shells that aren't named, such as most elements' outer s, or in no orbital, as between the atoms. Most metals' empty p shells aren't projected on, so their neighbours' counts and shares take in part of that weight.", "These states are calculated without spin–orbit coupling, which would split Rb 4p."], "caution": "The crystal's structure or ground state is in some doubt; see the notes after the results.", "structure": {"cell": {"a": 5.319, "b": 4.159, "c": 7.114, "beta": 110.43}, "sites": [["Rb", "2e", 0.1665, 0.25, 0.3012], ["Ge", "2e", 0.4235, 0.25, 0.8817], ["H", "2e", 0.1328, 0.25, 0.9024]], "relaxed_in": "r²SCAN+rVV10", "starting_structure": "a calculated one from the Open Quantum Materials Database"}, "values": {"filled_shells": {"Rb 4p": {"electrons_per_atom": 6.0, "centre_eV": -12.2, "lower_mark_eV": -12.4, "upper_mark_eV": -12.0}, "Ge 4s": {"electrons_per_atom": 1.5, "centre_eV": -7.68, "lower_mark_eV": -10.2, "upper_mark_eV": -2.6}, "Ge 4p": {"electrons_per_atom": 3.0, "centre_eV": -2.23, "lower_mark_eV": -6.3, "upper_mark_eV": -0.4}, "H 1s": {"electrons_per_atom": 1.1, "centre_eV": -4.98, "lower_mark_eV": -9.1, "upper_mark_eV": -2.9}}, "shares_within_0.3_eV_of_the_valence_band_top_percent": {"Ge 4p": 78, "Ge 4s": 5, "H 1s": 1, "the rest": 16}, "shares_within_0.3_eV_of_the_conduction_band_bottom_percent": {"Ge 4p": 42, "Ge 4s": 22, "H 1s": 2, "the rest": 34}, "shares_of_the_highest_filled_state_percent": {"Ge 4p": 80, "Ge 4s": 5, "the rest": 14}, "shares_of_the_lowest_empty_state_percent": {"Ge 4p": 35, "Ge 4s": 26, "H 1s": 2, "the rest": 38}}, "ground_state": {"method": "r²SCAN+rVV10", "program": "our DFT code", "energy_above_hull_meV_per_atom": 4, "magnetic_order": "none"}, "notes_on_the_results": {"notes": ["The highest energy at which Rb 4p holds most of the states is −11.99 eV, and the next band begins 1.60 eV above that.", "The remaining notes are on the crystal's structure and ground state.", "At its size, the gap in r²SCAN+rVV10 is typically 20 to 40% too narrow, by our tests, and can be under half the real one."]}, "run_times": {"this_property": ["Our DFT code, r²SCAN+rVV10 single point with density of states (6 atoms, 210 k-points, 1,287-point k-mesh for the density of states): 8 s on 16 vCPUs (AMD EPYC)."]}}